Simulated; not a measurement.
{"formula": "Ba3Al3P5", "space_group": "R-3c", "property": "infrared spectrum", "method": {"name": "r²SCAN+rVV10, from the harmonic vibrations at Γ and the Born charges, with the response to a field in r²SCAN", "program": "dft", "known_error": "In our tests of r²SCAN on 200 measured infrared and Raman lines of 41 crystals, half of the frequencies were within 1.6% and nine in ten within 7%, soft ones worst, but no intensity was compared with a measurement."}, "notes": ["By symmetry, the optical modes are 15A1g + 33Eg, seen in Raman spectra alone; 17A2u + 32Eu, seen in infrared spectra alone; and 15A1u + 18A2g, seen in neither.", "Only a few kinds of bond are examined in naming a mode's motion, so it may also stretch others.", "The lines are at their harmonic, transverse frequencies. Stability away from Γ wasn't calculated. Intensities are areas, averaged over directions and for a mole of the formula as it's written. A relative one has the largest as 100, and is null where symmetry forbids the line. Brackets give the direction of the field that is absorbed. Only the main shares of the kinetic energy are given.", "The remaining notes are on the crystal's structure and ground state.", "The gap in r²SCAN+rVV10 is typically 20 to 30% too narrow, by our tests."], "caution": "Some of these results are doubtful; see the notes after them.", "values": {"infrared_active_lines": 49, "strongest_line_cm-1": 365, "its_intensity_km_per_mol": 792, "total_intensity_km_per_mol": 6219, "highest_polar_longitudinal_frequency_cm-1": 464, "lines": [{"frequency_cm-1": 44, "symmetry": "A1g", "relative_intensity": null, "raman_active": true, "kinetic_energy": "Ba 94%"}, {"frequency_cm-1": 44, "symmetry": "A2u (∥ c)", "relative_intensity": 0, "raman_active": false, "kinetic_energy": "Ba 91%"}, {"frequency_cm-1": 48, "symmetry": "A1u", "relative_intensity": null, "raman_active": false, "kinetic_energy": "Ba 99%"}, {"frequency_cm-1": 50, "symmetry": "Eg", "relative_intensity": null, "raman_active": true, "kinetic_energy": "Ba 90%"}, {"frequency_cm-1": 50, "symmetry": "A2u (∥ c)", "relative_intensity": 3, "raman_active": false, "kinetic_energy": "Ba 82%"}, {"frequency_cm-1": 50, "symmetry": "Eg", "relative_intensity": null, "raman_active": true, "kinetic_energy": "Ba 90%"}, {"frequency_cm-1": 51, "symmetry": "A2g", "relative_intensity": null, "raman_active": false, "kinetic_energy": "Ba 96%"}, {"frequency_cm-1": 55, "symmetry": "A2g", "relative_intensity": null, "raman_active": false, "kinetic_energy": "Ba 96%"}, {"frequency_cm-1": 56, "symmetry": "Eu (⊥ c)", "relative_intensity": 0, "raman_active": false, "kinetic_energy": "Ba 96%"}, {"frequency_cm-1": 58, "symmetry": "Eu (⊥ c)", "relative_intensity": 0, "raman_active": false, "kinetic_energy": "Ba 90%"}, {"frequency_cm-1": 61, "symmetry": "A1g", "relative_intensity": null, "raman_active": true, "kinetic_energy": "Ba 98%"}, {"frequency_cm-1": 64, "symmetry": "Eg", "relative_intensity": null, "raman_active": true, "kinetic_energy": "Ba 95%"}, {"frequency_cm-1": 64, "symmetry": "Eu (⊥ c)", "relative_intensity": 0, "raman_active": false, "kinetic_energy": "Ba 74%, P 18%"}, {"frequency_cm-1": 66, "symmetry": "Eg", "relative_intensity": null, "raman_active": true, "kinetic_energy": "Ba 88%"}, {"frequency_cm-1": 66, "symmetry": "A1u", "relative_intensity": null, "raman_active": false, "kinetic_energy": "Ba 97%"}, {"frequency_cm-1": 68, "symmetry": "Eu (⊥ c)", "relative_intensity": 2, "raman_active": false, "kinetic_energy": "Ba 87%"}, {"frequency_cm-1": 72, "symmetry": "Eg", "relative_intensity": null, "raman_active": true, "kinetic_energy": "Ba 88%"}, {"frequency_cm-1": 72, "symmetry": "A2g", "relative_intensity": null, "raman_active": false, "kinetic_energy": "Ba 92%"}, {"frequency_cm-1": 73, "symmetry": "Eu (⊥ c)", "relative_intensity": 5, "raman_active": false, "kinetic_energy": "Ba 92%"}, {"frequency_cm-1": 76, "symmetry": "A2u (∥ c)", "relative_intensity": 0, "raman_active": false, "kinetic_energy": "Ba 92%"}, {"frequency_cm-1": 77, "symmetry": "Eg", "relative_intensity": null, "raman_active": true, "kinetic_energy": "Ba 94%"}, {"frequency_cm-1": 78, "symmetry": "A1g", "relative_intensity": null, "raman_active": true, "kinetic_energy": "Ba 96%"}, {"frequency_cm-1": 79, "symmetry": "Eu (⊥ c)", "relative_intensity": 0, "raman_active": false, "kinetic_energy": "Ba 87%"}, {"frequency_cm-1": 82, "symmetry": "A1u", "relative_intensity": null, "raman_active": false, "kinetic_energy": "Ba 91%"}, {"frequency_cm-1": 84, "symmetry": "A1g", "relative_intensity": null, "raman_active": true, "kinetic_energy": "Ba 87%"}, {"frequency_cm-1": 84, "symmetry": "A2u (∥ c)", "relative_intensity": 0, "raman_active": false, "kinetic_energy": "Ba 68%, P 21%"}, {"frequency_cm-1": 85, "symmetry": "Eu (⊥ c)", "relative_intensity": 1, "raman_active": false, "kinetic_energy": "Ba 92%"}, {"frequency_cm-1": 86, "symmetry": "Eg", "relative_intensity": null, "raman_active": true, "kinetic_energy": "Ba 98%"}, {"frequency_cm-1": 88, "symmetry": "Eg", "relative_intensity": null, "raman_active": true, "kinetic_energy": "Ba 88%"}, {"frequency_cm-1": 93, "symmetry": "A2g", "relative_intensity": null, "raman_active": false, "kinetic_energy": "Ba 89%"}, {"frequency_cm-1": 97, "symmetry": "Eu (⊥ c)", "relative_intensity": 5, "raman_active": false, "kinetic_energy": "Ba 86%"}, {"frequency_cm-1": 97, "symmetry": "A2g", "relative_intensity": null, "raman_active": false, "kinetic_energy": "Ba 93%"}, {"frequency_cm-1": 99, "symmetry": "A2u (∥ c)", "relative_intensity": 0, "raman_active": false, "kinetic_energy": "P 51%, Al 32%, Ba 16%"}, {"frequency_cm-1": 105, "symmetry": "A1u", "relative_intensity": null, "raman_active": false, "kinetic_energy": "Ba 84%"}, {"frequency_cm-1": 111, "symmetry": "Eg", "relative_intensity": null, "raman_active": true, "kinetic_energy": "Ba 93%"}, {"frequency_cm-1": 112, "symmetry": "Eu (⊥ c)", "relative_intensity": 42, "raman_active": false, "kinetic_energy": "P 41%, Ba 35%, Al 24%"}, {"frequency_cm-1": 119, "symmetry": "Eu (⊥ c)", "relative_intensity": 22, "raman_active": false, "kinetic_energy": "P 53%, Al 26%, Ba 21%"}, {"frequency_cm-1": 124, "symmetry": "Eg", "relative_intensity": null, "raman_active": true, "kinetic_energy": "P 69%, Al 22%"}, {"frequency_cm-1": 125, "symmetry": "Eu (⊥ c)", "relative_intensity": 3, "raman_active": false, "kinetic_energy": "P 58%, Al 31%"}, {"frequency_cm-1": 126, "symmetry": "A2u (∥ c)", "relative_intensity": 41, "raman_active": false, "kinetic_energy": "P 59%, Ba 28%"}, {"frequency_cm-1": 127, "symmetry": "A1u", "relative_intensity": null, "raman_active": false, "kinetic_energy": "P 68%, Al 29%"}, {"frequency_cm-1": 130, "symmetry": "A2g", "relative_intensity": null, "raman_active": false, "kinetic_energy": "P 70%, Al 16%"}, {"frequency_cm-1": 133, "symmetry": "Eu (⊥ c)", "relative_intensity": 31, "raman_active": false, "kinetic_energy": "P 49%, Ba 30%, Al 21%"}, {"frequency_cm-1": 135, "symmetry": "A1g", "relative_intensity": null, "raman_active": true, "kinetic_energy": "P 72%, Al 19%"}, {"frequency_cm-1": 136, "symmetry": "Eg", "relative_intensity": null, "raman_active": true, "kinetic_energy": "P 67%, Ba 18%"}, {"frequency_cm-1": 138, "symmetry": "A1u", "relative_intensity": null, "raman_active": false, "kinetic_energy": "P 58%, Al 25%, Ba 17%"}, {"frequency_cm-1": 142, "symmetry": "A2u (∥ c)", "relative_intensity": 2, "raman_active": false, "kinetic_energy": "P 65%, Ba 25%"}, {"frequency_cm-1": 144, "symmetry": "Eu (⊥ c)", "relative_intensity": 0, "raman_active": false, "kinetic_energy": "P 84%"}, {"frequency_cm-1": 147, "symmetry": "A2g", "relative_intensity": null, "raman_active": false, "kinetic_energy": "P 64%, Al 29%"}, {"frequency_cm-1": 148, "symmetry": "Eg", "relative_intensity": null, "raman_active": true, "kinetic_energy": "P 73%, Al 16%"}, {"frequency_cm-1": 152, "symmetry": "A1g", "relative_intensity": null, "raman_active": true, "kinetic_energy": "P 65%, Al 31%"}, {"frequency_cm-1": 155, "symmetry": "A2u (∥ c)", "relative_intensity": 0, "raman_active": false, "kinetic_energy": "P 43%, Al 37%, Ba 21%"}, {"frequency_cm-1": 161, "symmetry": "Eg", "relative_intensity": null, "raman_active": true, "kinetic_energy": "P 61%, Al 34%"}, {"frequency_cm-1": 165, "symmetry": "A2g", "relative_intensity": null, "raman_active": false, "kinetic_energy": "P 67%, Al 28%"}, {"frequency_cm-1": 166, "symmetry": "Eu (⊥ c)", "relative_intensity": 0, "raman_active": false, "kinetic_energy": "P 60%, Al 38%"}, {"frequency_cm-1": 173, "symmetry": "Eg", "relative_intensity": null, "raman_active": true, "kinetic_energy": "P 67%, Al 25%"}, {"frequency_cm-1": 177, "symmetry": "A2g", "relative_intensity": null, "raman_active": false, "kinetic_energy": "P 70%, Al 28%"}, {"frequency_cm-1": 181, "symmetry": "Eg", "relative_intensity": null, "raman_active": true, "kinetic_energy": "P 62%, Al 31%"}, {"frequency_cm-1": 186, "symmetry": "A2u (∥ c)", "relative_intensity": 22, "raman_active": false, "kinetic_energy": "P 75%, Al 17%"}, {"frequency_cm-1": 186, "symmetry": "Eu (⊥ c)", "relative_intensity": 2, "raman_active": false, "kinetic_energy": "P 72%, Al 25%"}, {"frequency_cm-1": 190, "symmetry": "Eu (⊥ c)", "relative_intensity": 4, "raman_active": false, "kinetic_energy": "P 61%, Al 30%"}, {"frequency_cm-1": 195, "symmetry": "Eg", "relative_intensity": null, "raman_active": true, "kinetic_energy": "P 73%, Al 22%"}, {"frequency_cm-1": 196, "symmetry": "A1u", "relative_intensity": null, "raman_active": false, "kinetic_energy": "P 66%, Al 30%"}, {"frequency_cm-1": 196, "symmetry": "Eg", "relative_intensity": null, "raman_active": true, "kinetic_energy": "P 80%, Al 17%"}, {"frequency_cm-1": 198, "symmetry": "A1g", "relative_intensity": null, "raman_active": true, "kinetic_energy": "P 79%"}, {"frequency_cm-1": 199, "symmetry": "A1g", "relative_intensity": null, "raman_active": true, "kinetic_energy": "P 73%, Al 24%"}, {"frequency_cm-1": 199, "symmetry": "A2g", "relative_intensity": null, "raman_active": false, "kinetic_energy": "P 58%, Al 40%"}, {"frequency_cm-1": 199, "symmetry": "Eu (⊥ c)", "relative_intensity": 5, "raman_active": false, "kinetic_energy": "P 67%, Al 30%"}, {"frequency_cm-1": 200, "symmetry": "Eg", "relative_intensity": null, "raman_active": true, "kinetic_energy": "P 62%, Al 36%"}, {"frequency_cm-1": 203, "symmetry": "A1u", "relative_intensity": null, "raman_active": false, "kinetic_energy": "P 67%, Al 31%"}, {"frequency_cm-1": 209, "symmetry": "Eg", "relative_intensity": null, "raman_active": true, "kinetic_energy": "P 61%, Al 37%"}, {"frequency_cm-1": 210, "symmetry": "Eu (⊥ c)", "relative_intensity": 7, "raman_active": false, "kinetic_energy": "P 79%, Al 20%"}, {"frequency_cm-1": 215, "symmetry": "A2g", "relative_intensity": null, "raman_active": false, "kinetic_energy": "P 65%, Al 34%"}, {"frequency_cm-1": 215, "symmetry": "Eu (⊥ c)", "relative_intensity": 3, "raman_active": false, "kinetic_energy": "P 79%, Al 16%"}, {"frequency_cm-1": 223, "symmetry": "A1u", "relative_intensity": null, "raman_active": false, "kinetic_energy": "P 82%, Al 17%"}, {"frequency_cm-1": 228, "symmetry": "A2u (∥ c)", "relative_intensity": 7, "raman_active": false, "kinetic_energy": "P 63%, Al 35%"}, {"frequency_cm-1": 234, "symmetry": "Eg", "relative_intensity": null, "raman_active": true, "kinetic_energy": "P 68%, Al 31%"}, {"frequency_cm-1": 235, "symmetry": "A1g", "relative_intensity": null, "raman_active": true, "kinetic_energy": "P 62%, Al 37%"}, {"frequency_cm-1": 238, "symmetry": "Eg", "relative_intensity": null, "raman_active": true, "kinetic_energy": "P 76%, Al 23%"}, {"frequency_cm-1": 239, "symmetry": "A2u (∥ c)", "relative_intensity": 9, "raman_active": false, "kinetic_energy": "P 80%, Al 18%"}, {"frequency_cm-1": 241, "symmetry": "A2g", "relative_intensity": null, "raman_active": false, "kinetic_energy": "P 81%, Al 19%"}, {"frequency_cm-1": 244, "symmetry": "Eu (⊥ c)", "relative_intensity": 2, "raman_active": false, "kinetic_energy": "P 79%, Al 21%"}, {"frequency_cm-1": 247, "symmetry": "A1u", "relative_intensity": null, "raman_active": false, "kinetic_energy": "P 73%, Al 26%"}, {"frequency_cm-1": 262, "symmetry": "Eu (⊥ c)", "relative_intensity": 3, "raman_active": false, "kinetic_energy": "P 67%, Al 32%"}, {"frequency_cm-1": 265, "symmetry": "A2u (∥ c)", "relative_intensity": 0, "raman_active": false, "kinetic_energy": "P 52%, Al 47%", "motion": "stretches Al–P"}, {"frequency_cm-1": 268, "symmetry": "Eu (⊥ c)", "relative_intensity": 20, "raman_active": false, "kinetic_energy": "P 66%, Al 34%"}, {"frequency_cm-1": 270, "symmetry": "A1g", "relative_intensity": null, "raman_active": true, "kinetic_energy": "Al 52%, P 48%", "motion": "stretches Al–P"}, {"frequency_cm-1": 271, "symmetry": "Eg", "relative_intensity": null, "raman_active": true, "kinetic_energy": "Al 50%, P 50%", "motion": "stretches Al–P"}, {"frequency_cm-1": 274, "symmetry": "A2g", "relative_intensity": null, "raman_active": false, "kinetic_energy": "Al 63%, P 36%", "motion": "stretches Al–P"}, {"frequency_cm-1": 276, "symmetry": "Eg", "relative_intensity": null, "raman_active": true, "kinetic_energy": "Al 69%, P 31%", "motion": "stretches Al–P"}, {"frequency_cm-1": 300, "symmetry": "Eg", "relative_intensity": null, "raman_active": true, "kinetic_energy": "P 80%, Al 19%", "motion": "stretches Al–P"}, {"frequency_cm-1": 306, "symmetry": "A1g", "relative_intensity": null, "raman_active": true, "kinetic_energy": "P 87%"}, {"frequency_cm-1": 308, "symmetry": "Eg", "relative_intensity": null, "raman_active": true, "kinetic_energy": "P 87%", "motion": "stretches Al–P"}, {"frequency_cm-1": 310, "symmetry": "A1u", "relative_intensity": null, "raman_active": false, "kinetic_energy": "P 95%", "motion": "stretches Al–P"}, {"frequency_cm-1": 312, "symmetry": "Eu (⊥ c)", "relative_intensity": 2, "raman_active": false, "kinetic_energy": "P 91%", "motion": "stretches Al–P"}, {"frequency_cm-1": 319, "symmetry": "A2g", "relative_intensity": null, "raman_active": false, "kinetic_energy": "P 70%, Al 30%", "motion": "stretches Al–P"}, {"frequency_cm-1": 324, "symmetry": "Eu (⊥ c)", "relative_intensity": 14, "raman_active": false, "kinetic_energy": "P 55%, Al 44%", "motion": "stretches Al–P"}, {"frequency_cm-1": 330, "symmetry": "A1g", "relative_intensity": null, "raman_active": true, "kinetic_energy": "P 72%, Al 27%", "motion": "stretches Al–P"}, {"frequency_cm-1": 342, "symmetry": "A1u", "relative_intensity": null, "raman_active": false, "kinetic_energy": "P 55%, Al 45%", "motion": "stretches Al–P"}, {"frequency_cm-1": 345, "symmetry": "Eg", "relative_intensity": null, "raman_active": true, "kinetic_energy": "P 62%, Al 37%", "motion": "stretches Al–P"}, {"frequency_cm-1": 349, "symmetry": "A2u (∥ c)", "relative_intensity": 36, "raman_active": false, "kinetic_energy": "P 71%, Al 29%", "motion": "stretches Al–P"}, {"frequency_cm-1": 354, "symmetry": "Eg", "relative_intensity": null, "raman_active": true, "kinetic_energy": "P 62%, Al 38%", "motion": "stretches Al–P"}, {"frequency_cm-1": 355, "symmetry": "A2g", "relative_intensity": null, "raman_active": false, "kinetic_energy": "P 59%, Al 40%", "motion": "stretches Al–P"}, {"frequency_cm-1": 356, "symmetry": "Eu (⊥ c)", "relative_intensity": 3, "raman_active": false, "kinetic_energy": "P 65%, Al 35%", "motion": "stretches Al–P"}, {"frequency_cm-1": 365, "symmetry": "Eu (⊥ c)", "relative_intensity": 100, "raman_active": false, "kinetic_energy": "Al 57%, P 43%", "motion": "stretches Al–P"}, {"frequency_cm-1": 366, "symmetry": "Eg", "relative_intensity": null, "raman_active": true, "kinetic_energy": "P 56%, Al 43%", "motion": "stretches Al–P"}, {"frequency_cm-1": 366, "symmetry": "A1g", "relative_intensity": null, "raman_active": true, "kinetic_energy": "P 51%, Al 49%", "motion": "stretches Al–P"}, {"frequency_cm-1": 366, "symmetry": "A2u (∥ c)", "relative_intensity": 82, "raman_active": false, "kinetic_energy": "Al 57%, P 43%", "motion": "stretches Al–P"}, {"frequency_cm-1": 371, "symmetry": "Eu (⊥ c)", "relative_intensity": 20, "raman_active": false, "kinetic_energy": "Al 64%, P 36%", "motion": "stretches Al–P"}, {"frequency_cm-1": 377, "symmetry": "A2u (∥ c)", "relative_intensity": 2, "raman_active": false, "kinetic_energy": "Al 67%, P 33%", "motion": "stretches Al–P"}, {"frequency_cm-1": 385, "symmetry": "Eg", "relative_intensity": null, "raman_active": true, "kinetic_energy": "Al 62%, P 38%", "motion": "stretches Al–P"}, {"frequency_cm-1": 386, "symmetry": "A2g", "relative_intensity": null, "raman_active": false, "kinetic_energy": "Al 54%, P 46%", "motion": "stretches Al–P"}, {"frequency_cm-1": 390, "symmetry": "Eu (⊥ c)", "relative_intensity": 63, "raman_active": false, "kinetic_energy": "Al 60%, P 40%", "motion": "stretches Al–P"}, {"frequency_cm-1": 402, "symmetry": "A1u", "relative_intensity": null, "raman_active": false, "kinetic_energy": "Al 55%, P 44%", "motion": "stretches Al–P"}, {"frequency_cm-1": 403, "symmetry": "Eg", "relative_intensity": null, "raman_active": true, "kinetic_energy": "Al 66%, P 33%", "motion": "stretches Al–P"}, {"frequency_cm-1": 404, "symmetry": "A2u (∥ c)", "relative_intensity": 64, "raman_active": false, "kinetic_energy": "Al 53%, P 47%", "motion": "stretches Al–P"}, {"frequency_cm-1": 404, "symmetry": "Eu (⊥ c)", "relative_intensity": 11, "raman_active": false, "kinetic_energy": "Al 57%, P 43%", "motion": "stretches Al–P"}, {"frequency_cm-1": 409, "symmetry": "Eu (⊥ c)", "relative_intensity": 40, "raman_active": false, "kinetic_energy": "Al 54%, P 46%", "motion": "stretches Al–P"}, {"frequency_cm-1": 414, "symmetry": "A1g", "relative_intensity": null, "raman_active": true, "kinetic_energy": "Al 67%, P 33%", "motion": "stretches Al–P"}, {"frequency_cm-1": 415, "symmetry": "Eg", "relative_intensity": null, "raman_active": true, "kinetic_energy": "Al 59%, P 40%", "motion": "stretches Al–P"}, {"frequency_cm-1": 419, "symmetry": "A1u", "relative_intensity": null, "raman_active": false, "kinetic_energy": "Al 66%, P 33%", "motion": "stretches Al–P"}, {"frequency_cm-1": 425, "symmetry": "A2g", "relative_intensity": null, "raman_active": false, "kinetic_energy": "Al 58%, P 41%", "motion": "stretches Al–P"}, {"frequency_cm-1": 428, "symmetry": "A1g", "relative_intensity": null, "raman_active": true, "kinetic_energy": "Al 61%, P 38%", "motion": "stretches Al–P"}, {"frequency_cm-1": 429, "symmetry": "Eg", "relative_intensity": null, "raman_active": true, "kinetic_energy": "Al 65%, P 35%", "motion": "stretches Al–P"}, {"frequency_cm-1": 430, "symmetry": "Eu (⊥ c)", "relative_intensity": 2, "raman_active": false, "kinetic_energy": "Al 69%, P 31%", "motion": "stretches Al–P"}, {"frequency_cm-1": 431, "symmetry": "A1u", "relative_intensity": null, "raman_active": false, "kinetic_energy": "Al 57%, P 43%", "motion": "stretches Al–P"}, {"frequency_cm-1": 447, "symmetry": "Eu (⊥ c)", "relative_intensity": 94, "raman_active": false, "kinetic_energy": "Al 51%, P 49%", "motion": "stretches Al–P"}, {"frequency_cm-1": 449, "symmetry": "A2u (∥ c)", "relative_intensity": 10, "raman_active": false, "kinetic_energy": "Al 52%, P 48%", "motion": "stretches Al–P"}, {"frequency_cm-1": 458, "symmetry": "Eg", "relative_intensity": null, "raman_active": true, "kinetic_energy": "P 52%, Al 48%", "motion": "stretches Al–P"}, {"frequency_cm-1": 465, "symmetry": "A2g", "relative_intensity": null, "raman_active": false, "kinetic_energy": "Al 52%, P 48%", "motion": "stretches Al–P"}]}, "structure": {"cell": {"a": 14.593, "c": 29.032}, "sites": [["Ba", "6a", 0, 0, 0.25], ["Ba", "12c", 0, 0, 0.1006], ["Ba", "36f", 0.0231, 0.473, 0.3262], ["Al", "18e", 0.2704, 0, 0.25], ["Al", "36f", 0.0311, 0.4763, 0.0485], ["P", "18e", 0.6347, 0, 0.25], ["P", "36f", 0.0416, 0.2269, 0.9303], ["P", "36f", 0.0634, 0.2018, 0.3116]], "relaxed_in": "r²SCAN+rVV10", "starting_structure": "a measured one from the Crystallography Open Database"}, "ground_state": {"method": "r²SCAN+rVV10", "program": "dft", "energy_above_hull_meV_per_atom": 0, "magnetic_order": "none"}, "notes_on_the_results": {"notes": ["The second strongest line, at 447 cm⁻¹, is 94% as strong as the strongest, so a small error could make them change places.", "The Born charges, as means over directions and each element's atoms, are 2.78 for Ba, 2.05 for Al and −2.90 for P. A line's dipole needn't follow from the mean Born charges, since their principal values run from 1.71 to 3.66 for Ba, from 1.12 to 3.02 for Al and from −3.98 to −2.18 for P."]}, "run_times": {"this_property": ["r²SCAN+rVV10 finite-difference Γ-point phonons with their ground state (66 atoms, 16 k-points): 29 min on 16 vCPUs (Intel Xeon).", "r²SCAN DFPT permittivity and Born charges with their ground state (66 atoms, 16 k-points, further k-points of its own for the field's response): 3.8 min on 16 vCPUs (Intel Xeon).", "Together these used 8.8 vCPU-hours."]}}